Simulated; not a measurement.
{"formula": "RbKBeH4", "space_group": "Cmcm", "property": "band gap", "method": {"name": "HSE06, without phonons or spin–orbit coupling, but for the values that name the coupling", "program": "dft", "known_error": "In our tests on crystals other than halides to which it gave 4 to 6 eV, HSE06 missed 14 measured band gaps by 0.4 eV on average, nearly always too narrow, and 28 edges of absorption by as much, either way."}, "notes": ["Coordinates of k are in the reciprocal axes of the conventional cell."], "values": {"band_gap_eV": 5.4, "gap_type": "indirect", "valence_top_at": "Γ", "conduction_bottom_at": "zone-boundary point k = (0, 1, 0)", "least_direct_gap_eV": 5.61, "least_direct_gap_at": "zone-boundary point k = (0, 1, 0)", "band_gap_with_spin_orbit_eV": 5.4}, "structure": {"cell": {"a": 5.281, "b": 9.766, "c": 9.032}, "sites": [["Rb", "4a", 0, 0, 0], ["K", "4c", 0, 0.2967, 0.25], ["Be", "4c", 0, 0.6328, 0.25], ["H", "8f", 0, 0.2812, 0.6166], ["H", "8g", 0.2219, 0.5479, 0.25]], "relaxed_in": "r²SCAN", "starting_structure": "a calculated one from the Alexandria database"}, "ground_state": {"method": "r²SCAN", "program": "dft", "energy_above_hull_meV_per_atom": 40, "band_gap_eV": 4.79, "magnetic_order": "none"}, "notes_on_the_results": {"notes": ["Spin–orbit coupling doesn't change the gap in r²SCAN on this structure, and so is taken not to change HSE06's."]}, "run_times": {"this_property": ["HSE06 single point with band energies (14 atoms, 24 k-points, bands at 3 k-points): 8 s on 16 vCPUs (Intel Xeon).", "r²SCAN+SOC single point with band energies (14 atoms, 48 k-points, with a search for the band edges over many further k-points): 10 s on 16 vCPUs (Intel Xeon).", "Together these used 4.8 vCPU-minutes.", "Of these, the runs added for a study of the band edges with spin–orbit coupling (methods run: r²SCAN+SOC) used 2.7 vCPU-minutes.", "A calculation may also rest on runs that weren't added for it."]}}